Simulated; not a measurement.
{"formula": "BaCaTi2N4", "space_group": "P4mm", "property": "band gap under pressure", "method": {"name": "r²SCAN, from cells of slightly less and more volume with the shape and atoms relaxed, at 0 K", "program": "dft", "known_error": "In our tests of r²SCAN on nine mostly stiff crystals without moments, the gap's dE/d ln V was on average 1.0 eV from the measured one and its dE/dP 7 meV per GPa, though a soft crystal's error per GPa can be many times that."}, "caution": "Some of these results are doubtful; see the notes after them.", "structure": {"cell": {"a": 3.898, "c": 7.773}, "sites": [["Ba", "1a", 0, 0, 0], ["Ca", "1b", 0.5, 0.5, 0.3236], ["Ti", "1a", 0, 0, 0.5742], ["Ti", "1b", 0.5, 0.5, 0.744], ["N", "1a", 0, 0, 0.3398], ["N", "1b", 0.5, 0.5, 0.979], ["N", "2c", 0.5, 0, 0.6577]], "relaxed_in": "r²SCAN", "starting_structure": "a calculated one from the Open Quantum Materials Database"}, "values": {"gap_slope_with_pressure_meV_per_GPa": null, "gap_slope_with_log_volume_eV": null, "least_direct_gap_slope_with_log_volume_eV": 1.03, "hydrostatic_bulk_modulus_GPa": 117}, "ground_state": {"method": "r²SCAN", "program": "dft", "energy_above_hull_meV_per_atom": 49, "band_gap_eV": 1.06, "magnetic_order": "none"}, "notes_on_the_results": {"notes": ["With 2% less and more volume (steps of 0.02 in ln V), and the shape and atoms relaxed, the pressure changes by +2.53 and −2.15 GPa, which is a bulk modulus of 117 GPa. Each 1% of volume changes a by 0.20% and c by 0.60%.", "The r²SCAN gap changes by −56 meV when squeezed and by +65 meV when stretched. Those make no single slope. The squeezed side alone gives a dE/d ln V of 2.81 eV and the stretched side 3.24, and neither counts as a result.", "The least direct gap changes by −22 meV when squeezed and by +19 meV when stretched, so its dE/d ln V is 1.03 eV and its dE/dP is −8.8 meV per GPa.", "Its elastic constants didn't settle whether the structure is mechanically stable, and these results are for it with its symmetry kept.", "The remaining notes are on the crystal's structure and ground state.", "At its size, the gap in r²SCAN is typically 20 to 40% too narrow, by our tests, and can be under half the real one."]}, "run_times": {"this_property": ["r²SCAN relaxation in a fixed cell, 7 runs (8 atoms, 300 k-points): from 15 s (2 steps) to 41 s (6 steps) on 4 vCPUs, summing to 2.9 min.", "r²SCAN single point with band energies, 3 runs (8 atoms): from 9 s (64 k-points, bands at 26 k-points) to 11 s (192 k-points, bands at 43 k-points) on 4 vCPUs (AMD EPYC), summing to 30 s.", "Together these used 14 vCPU-minutes."]}}